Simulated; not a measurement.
{"formula": "Sr8Bi5Te", "space_group": "I-4", "property": "Bader charges", "method": {"name": "r²SCAN+rVV10, with Bader's analysis of the density", "program": "our DFT code", "known_error": "In our tests on over 100 crystals, our DFT code's and VASP's mean charges of an element differed by 0.01 e in the median, and by about 0.3 e at most, in perchlorates, where our DFT code's match a calculation with all the electrons."}, "notes": ["A Bader charge is not an oxidation state: in a salt it's usually smaller, and in an alloy it also counts how the atoms share the space.", "Our own script averages the atoms' charges, and gives any maximum of the density on a bond between two like atoms of a non-metal or metalloid to those atoms.", "Electrons between the atoms, as in an electride, count as an atom's unless the density has a maximum there.", "The values leave out spin–orbit coupling."], "caution": "The crystal's structure or ground state is in some doubt; see the notes after the results.", "structure": {"cell": {"a": 10.071, "c": 10.089}, "sites": [["Sr", "8g", 0.0711, 0.1774, 0.3016], ["Sr", "8g", 0.0743, 0.322, 0.944], ["Bi", "2a", 0, 0, 0], ["Bi", "8g", 0.1271, 0.2509, 0.6225], ["Te", "2c", 0, 0.5, 0.25]], "relaxed_in": "r²SCAN+rVV10", "starting_structure": "a calculated one from the Alexandria database"}, "values": {"mean_charges_e": {"Sr": 1.37, "Bi": -1.88, "Te": -1.55}, "mean_basin_volumes_Å3": {"Sr": 22.0, "Bi": 56.7, "Te": 52.6}}, "ground_state": {"method": "r²SCAN+rVV10", "program": "our DFT code", "energy_above_hull_meV_per_atom": 11, "magnetic_order": "none"}, "notes_on_the_results": {"notes": ["The remaining notes are on the crystal's structure and ground state.", "The ground state's Fermi level lies about 0.4 eV below a gap of about 1.4 eV, with 1 hole between them for every 14 atoms.", "Spin–orbit coupling takes the ground state's density of states at the Fermi level from 0.51 to 0.32 per eV per atom. So large a change may come from a sharp peak, and is then unreliable."]}, "run_times": {"this_property": ["Our DFT code, r²SCAN+rVV10 single point with Bader charges (14 atoms, 192 k-points): 28 s on 16 vCPUs (AMD EPYC)."]}}